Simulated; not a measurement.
{"formula": "Ra2LuO3Cl", "space_group": "P4/nmm", "property": "relaxed structure and formation energy", "method": {"name": "r²SCAN", "program": "dft", "known_error": "On oxides and halides in our tests, it missed measured formation enthalpies by 0.07 eV per atom and volumes by 1% on average."}, "notes": ["A learned potential took the relaxation's first steps, and DFT finished it. No distortion of lower symmetry was looked for, except any that an order of spins or orbitals brings, so the crystal may be unstable against one.", "The values with spin–orbit coupling rest on a further run, with no atom moved. All the others leave it out.", "The hull is built from a list of measured and predicted phases of these elements, in the same method. Most of those were relaxed by a learned potential and then loosely by DFT, which in a few left the potential's cell as it was.", "A label such as Ra1 counts that element's sites, in the structure's order.", "The formation energy is relative to bcc Ra, hcp Lu (ferromagnetic in r²SCAN, unlike the real metal; the moments lower that metal by about 25 meV per Lu atom), O₂ molecules and Cl₂ molecules.", "Our list of phases has no other structure of this formula, so none was compared.", "Nearly all the compounds of Ra from which the hull is built are copies of like elements' compounds, so a missing competing phase is likelier than usual.", "Radium has no stable isotope, so this crystal is radioactive.", "The gap in r²SCAN is typically 20 to 30% too narrow, by our tests.", "With spin–orbit coupling a gap in r²SCAN is usually too narrow, so it needn't be nearer the real one than the gap without."], "values": {"formation_energy_eV_per_atom": -3.179, "energy_above_hull_meV_per_atom": 0, "cohesive_energy_eV_per_atom": 5.62, "band_gap_eV": 3.79, "gap_is_direct": true, "least_direct_gap_eV": 3.79, "density_g_per_cm3": 8.01, "volume_Å3_per_atom": 21.03, "magnetic_order": "none", "formation_energy_with_spin_orbit_eV_per_atom": -3.177, "band_gap_with_spin_orbit_eV": 3.62, "least_direct_gap_with_spin_orbit_eV": 3.62, "dimensions_of_bonding": 3, "is_polar": false, "nearest_neighbours_Å": {"Lu–O": 2.08, "Ra–O": 2.68, "Lu–Cl": 3.16}, "neighbours": {"Ra1": "9 O (1 at 2.68, 4 at 3.08 and 4 at 3.11 Å)", "Ra2": "4 O at 2.81 Å and 5 Cl (4 at 3.28 and 1 at 3.45 Å)", "Lu": "5 O (1 at 2.08 and 4 at 2.22 Å) and 1 Cl at 3.16 Å [LuO₅Cl octahedron, uneven bonds, angles 82 to 98°]", "O1": "1 Lu at 2.08 Å and 5 Ra (1 at 2.68 and 4 at 3.11 Å)", "O2": "2 Lu at 2.22 Å (163° apart) and 4 Ra (2 at 2.81 and 2 at 3.08 Å)", "Cl": "1 Lu at 3.16 Å and 5 Ra (4 at 3.28 and 1 at 3.45 Å)"}, "shortest_distances_of_other_pairs_Å": {"Ra–Lu": 3.61, "Ra–Ra": 3.93}, "lowest_mixture_of_other_formulas": [{"formula": "Ra3Lu4O9", "space_group": "R-3", "share_of_atoms": 0.571, "formation_energy_eV_per_atom": -3.423, "structure_is_by_analogy": true}, {"formula": "Ra2OCl2", "space_group": "Ibam", "share_of_atoms": 0.357, "formation_energy_eV_per_atom": -2.805, "structure_is_by_analogy": true}, {"formula": "RaO", "space_group": "Fm-3m", "share_of_atoms": 0.071, "formation_energy_eV_per_atom": -2.527, "structure_is_by_analogy": true}], "energy_above_that_mixture_meV_per_atom": -40}, "structure": {"origin_choice": 2, "cell": {"a": 4.387, "c": 15.301}, "sites": [["Ra", "2c", 0.25, 0.25, 0.0955], ["Ra", "2c", 0.25, 0.25, 0.3522], ["Lu", "2c", 0.25, 0.25, 0.784], ["O", "2c", 0.25, 0.25, 0.9201], ["O", "4f", 0.75, 0.25, 0.237], ["Cl", "2c", 0.25, 0.25, 0.5775]], "relaxed_in": "r²SCAN", "before_relaxation": {"source": "a guess, made by putting other elements into a known structure and scaling its cell", "space_group": "P4/nmm", "origin_choice": 2, "cell": {"a": 4.388, "c": 15.509}, "sites": [["Ra", "2c", 0.25, 0.25, 0.0971], ["Ra", "2c", 0.25, 0.25, 0.352], ["Lu", "2c", 0.25, 0.25, 0.7858], ["O", "2c", 0.25, 0.25, 0.9186], ["O", "4f", 0.75, 0.25, 0.2355], ["Cl", "2c", 0.25, 0.25, 0.5743]]}}, "notes_on_the_results": {"notes": ["Through its 9 O, Ra1 shares faces with 5 Ra and 4 Lu, edges with 4 Ra, and corners with 8 Ra and 1 Lu. Through its 4 O and 5 Cl, Ra2 shares faces with 5 Ra and 4 Lu, edges with 4 Ra, and corners with 8 Ra and 1 Lu. Through its 5 O and 1 Cl, Lu shares faces with 8 Ra, and corners with 2 Ra and 4 Lu (Lu–O–Lu 163°).", "No moments survive from a start with parallel spins.", "The band gap is direct, at Γ. The valence bands are as high at Z, to within 0.01 eV."]}, "run_times": {"relaxation_and_ground_state": ["The learned potential PET-MAD, first guess at the structure, which DFT may not use (14 atoms): 15 s on 4 vCPUs (AMD EPYC).", "r²SCAN single point, 3 runs (14 atoms): from 17 s (32 k-points) to 52 s (144 k-points) on 4 vCPUs (Intel Xeon), summing to 2.0 min.", "r²SCAN relaxation (14 atoms, 32 k-points, 9 steps): 2.1 min on 4 vCPUs (Intel Xeon).", "r²SCAN single point with band energies, 2 runs (14 atoms, 32 k-points): 22 s (bands at 6 k-points) and 57 s (bands at 42 k-points) on 4 vCPUs (Intel Xeon).", "r²SCAN+SOC single point with band energies, 2 runs (14 atoms, 32 k-points): 95 s (bands at 9 k-points) and 4.8 min (with a search for the band edges over many further k-points) on 16 vCPUs (Intel Xeon).", "Together these used 2.1 vCPU-hours."]}}